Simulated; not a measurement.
{"formula": "AgPd2Te3", "space_group": "P-3m1", "property": "optical response and colour of a metal", "method": {"name": "r²SCAN", "program": "dft", "known_error": "In our tests on 21 metals, its reflectance near 633 nm missed the measured one by 4 percentage points in the median, but by 19 to 28 in copper, TiN and AuAl₂, and in an earlier test by 38 in VN."}, "notes": ["The spectrum is that of independent particles, without local fields or spin–orbit coupling. The free electrons' damping isn't calculated, but taken as 0.1 eV. The transitions between bands are smeared by 0.1 eV, and their lifetimes, which would smooth peaks and dips, are left out.", "A reflectance is a flat surface's at normal incidence, and the colour is that of its mirror reflection in daylight. They and ε are means over polarisations. The film is free-standing and has that mean ε, and the sunlight is AM1.5G. The sphere is far smaller than the wavelength, and a value for a range is a mean over photon energy. The dip is the lowest clear local minimum from 390 to 750 nm, and its place is only rough.", "The lowest plasmon is taken as the first energy at which ε₁ rises through zero with an ε₂ under 2, or under 5 if that zero is sharp. The strongest peak of energy loss can lie far higher. Over 8 eV ε₁ often grazes zero, so the plasmon can be many eV wide, and another zero could have counted. Its energy hasn't been tested against measurement.", "The remaining notes are on the crystal's structure and ground state.", "r²SCAN puts Cu's and Ag's filled d levels too high, so such a compound's gap is typically 0.6 to 1.1 eV too narrow, and can close."], "structure": {"cell": {"a": 8.017, "c": 5.237}, "sites": [["Ag", "2d", "1/3", "2/3", 0.3264], ["Pd", "1a", 0, 0, 0], ["Pd", "3e", 0.5, 0, 0], ["Te", "6i", 0.1752, 0.8248, 0.7502]], "relaxed_in": "r²SCAN", "starting_structure": "a calculated one from the Alexandria database"}, "values": {"unscreened_plasma_energy_of_free_electrons_eV": 1.74, "least_unscreened_plasma_energy_over_polarisations_eV": 1.11, "polarisation_of_plasmon_and_onset": "across c", "lowest_plasmon_eV": 15.59, "interband_onset_eV": null, "reflectance_percent": {"450 nm": 61, "550 nm": 58, "633 nm": 63, "650 nm": 63}, "permittivity_at_633_nm": {"ε1": -5.5, "ε2": 28}, "dip_in_reflectance": {"wavelength_nm": 540, "reflectance_percent": 58}, "interband_ε2": {"0.5 eV": 29, "0.75 eV": 32, "1 eV": 31, "1.25 eV": 34, "1.5 eV": 34, "2 eV": 26, "3 eV": 8.8, "5 eV": 5.8}, "plasmonic_quality_−ε1/ε2_at_633_nm": 0.19, "colour_CIELAB": {"L*": 82, "a*": 2, "b*": -1, "C*": 2}, "sunlight_absorbed_by_an_opaque_piece_percent": 41, "daylight_through_a_10_nm_film_percent": 20, "width_of_hyperbolic_range_eV": 0.0, "absorption_of_a_small_sphere_in_water_um2_per_um3": {"400 to 700 nm": 17, "700 to 1350 nm": 3.3}, "mean_interband_ε2_from_800_to_2500_nm": 33}, "ground_state": {"method": "r²SCAN", "program": "dft", "energy_above_hull_meV_per_atom": 30, "magnetic_order": "none"}, "notes_on_the_results": {"notes": ["The free electrons' plasma energy is 1.74 eV (2.0 across c and 1.1 along c). The plasmon is given for light polarised across c, where the crystal conducts best. That polarisation's ε₁ first rises through zero at 0.28 eV, but with an ε₂ of 62 that is too damped to count as a plasmon. The lowest zero that is sharp, or has little loss, is the plasmon at 15.59 eV.", "Up to 8 eV, the mean ε₂ of the transitions between bands has a local peak of 35 at 1.4 eV. For light polarised across c, the ε₂ of the transitions between bands is already over 1 at 0.3 eV, the lowest energy that is looked at, so no onset is given. A clear window, in which it stays under 1 just above the plasmon, is looked for only where the plasmon lies under 5 eV.", "At 633 nm, depending on the polarisation, it reflects 64% across c and 61% along c, a contrast of 3 points.", "The absorption of a small sphere of it in water has no strong, clear peak between 0.5 and 5 eV, but rises to 75 μm² per μm³ by 5 eV. The sphere's plasmon needs ε₁ near −3.5 and a small ε₂.", "From 7.16 eV to 8 eV, the highest that is looked at, ε₁ is negative for one polarisation and positive for another, and that is the widest of several such stretches. But to count as hyperbolic it has to be larger in size than ε₂ in both, and no such range is 0.05 eV wide. Within that stretch it comes nearest at 7.40 eV, where ε is −0.48 + 3.6i across c and 0.37 + 3.3i along c."]}, "run_times": {"this_property": ["r²SCAN single point with independent-particle optics (12 atoms, 243 k-points, 205 bands, k·p interpolation between the k-points): 4.3 min on 4 vCPUs (Intel Xeon)."]}}